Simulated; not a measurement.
{"formula": "AgInSnS4", "space_group": "Imma", "property": "band gap under pressure", "method": {"name": "r²SCAN, from cells of slightly less and more volume with the shape and atoms relaxed, at 0 K", "program": "dft", "known_error": "In our tests of r²SCAN on nine mostly stiff crystals without moments, the gap's dE/d ln V was on average 1.0 eV from the measured one and its dE/dP 7 meV per GPa, though a soft crystal's error per GPa can be many times that."}, "notes": ["The slopes leave out spin–orbit coupling, which can change them.", "The remaining notes are on the crystal's structure and ground state.", "r²SCAN puts Cu's and Ag's filled d levels too high, so such a compound's gap is typically 0.6 to 1.1 eV too narrow, and can close."], "structure": {"cell": {"a": 7.65, "b": 7.657, "c": 10.825}, "sites": [["Ag", "4e", 0, 0.25, 0.6177], ["In", "4a", 0, 0, 0], ["Sn", "4c", 0.25, 0.25, 0.25], ["S", "8h", 0, 0.0186, 0.2457], ["S", "8i", 0.2324, 0.25, 0.014]], "relaxed_in": "r²SCAN", "starting_structure": "a calculated one from the Materials Project"}, "values": {"gap_slope_with_pressure_meV_per_GPa": 50.4, "gap_slope_with_log_volume_eV": -3.56, "least_direct_gap_slope_with_log_volume_eV": -3.78, "hydrostatic_bulk_modulus_GPa": 70.6}, "ground_state": {"method": "r²SCAN", "program": "dft", "energy_above_hull_meV_per_atom": 0, "band_gap_eV": 0.92, "band_gap_with_spin_orbit_eV": 0.92, "magnetic_order": "none"}, "notes_on_the_results": {"notes": ["With 2% less and more volume (steps of 0.02 in ln V), and the shape and atoms relaxed, the pressure changes by +1.48 and −1.34 GPa, which is a bulk modulus of 70.6 GPa. Each 1% of volume changes a by 0.32%, b by 0.36% and c by 0.33%.", "The r²SCAN gap changes by +72 meV when squeezed and by −71 meV when stretched, so dE/d ln V is −3.56 eV and dE/dP is 50.4 meV per GPa.", "The least direct gap changes by +76 meV when squeezed and by −75 meV when stretched, so its dE/d ln V is −3.78 eV and its dE/dP is 53.6 meV per GPa."]}, "run_times": {"this_property": ["r²SCAN relaxation in a fixed cell, 6 runs (14 atoms, 5×5×5 k-mesh): from 11 s (2 steps) to 18 s (4 steps) on 16 vCPUs (AMD EPYC), summing to 86 s.", "r²SCAN single point with band energies (14 atoms, 72 k-points, bands at 39 k-points): 7 s on 16 vCPUs (AMD EPYC).", "r²SCAN single point with band energies, 2 runs (14 atoms, 4×4×4 k-mesh, bands at 20 k-points): 16 to 19 s each on 4 vCPUs (AMD EPYC).", "Together these used 27 vCPU-minutes."]}}